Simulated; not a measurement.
{"series": "The ions of MoCpₙ(NH2), in the gas", "what_changes": "the number of Cp ligands, n", "about": "These values are gathered from the members' own records, and the series may have further members that aren't given here. A pair of members is compared in the methods that have both. The methods disagree on it if two put it in opposite orders, each by more than any stated margin, and it's otherwise too close to tell if one is within that margin. Signs are counted likewise. A percentage is null where the mean size is within the margin. Agreement between methods doesn't show that they're right.", "quantities": [{"quantity": "the vertical ionisation energy, in eV", "methods_and_checks": ["Single points in PySCF, in a triple-zeta basis with diffuse functions (quadruple zeta for CCSD(T)), on ωB97X-D3(BJ) structures, with a shared spin–orbit shift and, unless the value is vertical, zero-point energy. A member may never have been made. The check that follows covers only the members that are marked as within it. On 24 measured vertical ionisation energies of transition metals' compounds (d⁰ and d¹⁰ halides and oxides, metallocenes and two carbonyls), ωB97M-V is off by a mean of 0.22 eV (2.3%), which passes the limit of 5% that was set beforehand, as do its trends."], "members": [{"member": "Mo(NH2)", "note": "Mo(NH2) keeps 1 imaginary mode, of up to 197i cm⁻¹, which pushing the atoms that way didn't remove.", "ωB97M-V": 6.81, "PBE0-D3(BJ)": 6.83, "r²SCAN-D4": 6.83, "B2GP-PLYP-D3(BJ)": 6.87, "CCSD(T)": 6.78}, {"member": "MoCp(NH2)", "ωB97M-V": 6.2, "PBE0-D3(BJ)": 6.08, "r²SCAN-D4": 6.07, "B2GP-PLYP-D3(BJ)": 6.19, "CCSD(T)": 6.22}, {"member": "MoCp2(NH2)", "ωB97M-V": 5.27, "PBE0-D3(BJ)": 5.27, "r²SCAN-D4": 5.24, "B2GP-PLYP-D3(BJ)": 5.07}], "agreement": {"margin": 0.05, "all methods": {"on_each_member's_sign": {"agree": 3, "disagree": 0}, "on_each_pair's_order": {"agree": 3, "disagree": 0}}, "PBE0-D3(BJ) against ωB97M-V": {"on_each_member's_sign": {"agree": 3, "disagree": 0}, "on_each_pair's_order": {"agree": 3, "disagree": 0}, "mean_difference": -0.0333, "mean_absolute_difference_as_percent_of_the_mean_size": 0.8, "mean_absolute_difference_in_changes_between_members_as_percent_of_their_mean_size": 9.1}, "r²SCAN-D4 against ωB97M-V": {"on_each_member's_sign": {"agree": 3, "disagree": 0}, "on_each_pair's_order": {"agree": 3, "disagree": 0}, "mean_difference": -0.0467, "mean_absolute_difference_as_percent_of_the_mean_size": 1.0, "mean_absolute_difference_in_changes_between_members_as_percent_of_their_mean_size": 9.7}, "B2GP-PLYP-D3(BJ) against ωB97M-V": {"on_each_member's_sign": {"agree": 3, "disagree": 0}, "on_each_pair's_order": {"agree": 3, "disagree": 0}, "mean_difference": -0.05, "mean_absolute_difference_as_percent_of_the_mean_size": 1.5, "mean_absolute_difference_in_changes_between_members_as_percent_of_their_mean_size": 16.9}, "CCSD(T) against ωB97M-V": {"on_each_member's_sign": {"agree": 2, "disagree": 0}, "on_each_pair's_order": {"agree": 1, "disagree": 0}, "mean_difference": -0.005, "mean_absolute_difference_as_percent_of_the_mean_size": 0.4, "mean_absolute_difference_in_changes_between_members_as_percent_of_their_mean_size": 8.2}}}, {"quantity": "the adiabatic ionisation energy, in eV", "methods_and_checks": ["Single points in PySCF, in a triple-zeta basis with diffuse functions (quadruple zeta for CCSD(T)), on ωB97X-D3(BJ) structures, with a shared spin–orbit shift and, unless the value is vertical, zero-point energy. A member may never have been made. Each ion has the lowest form that any start reached. Other isomers weren't searched for, and may lie lower. The check that follows covers only the members that are marked as within it. On 23 measured adiabatic ionisation energies of transition metals' compounds (small oxides, carbonyls, Cp compounds and three monofluorides), ωB97M-V is off by a mean of 0.22 eV (2.9%), which passes the limit of 5% that was set beforehand, as do its trends."], "members": [{"member": "Mo(NH2)", "note": "Mo(NH2) keeps 1 imaginary mode, of up to 197i cm⁻¹, which pushing the atoms that way didn't remove.", "ωB97M-V": 6.75, "PBE0-D3(BJ)": 6.77, "r²SCAN-D4": 6.78, "B2GP-PLYP-D3(BJ)": 6.73, "CCSD(T)": 6.71}, {"member": "MoCp(NH2)", "ωB97M-V": 6.0, "PBE0-D3(BJ)": 5.91, "r²SCAN-D4": 5.91, "B2GP-PLYP-D3(BJ)": 6.02, "CCSD(T)": 6.05}, {"member": "MoCp2(NH2)", "ωB97M-V": 5.18, "PBE0-D3(BJ)": 5.17, "r²SCAN-D4": 5.18, "B2GP-PLYP-D3(BJ)": 4.99}], "agreement": {"margin": 0.05, "all methods": {"on_each_member's_sign": {"agree": 3, "disagree": 0}, "on_each_pair's_order": {"agree": 3, "disagree": 0}}, "PBE0-D3(BJ) against ωB97M-V": {"on_each_member's_sign": {"agree": 3, "disagree": 0}, "on_each_pair's_order": {"agree": 3, "disagree": 0}, "mean_difference": -0.0267, "mean_absolute_difference_as_percent_of_the_mean_size": 0.7, "mean_absolute_difference_in_changes_between_members_as_percent_of_their_mean_size": 7.0}, "r²SCAN-D4 against ωB97M-V": {"on_each_member's_sign": {"agree": 3, "disagree": 0}, "on_each_pair's_order": {"agree": 3, "disagree": 0}, "mean_difference": -0.02, "mean_absolute_difference_as_percent_of_the_mean_size": 0.7, "mean_absolute_difference_in_changes_between_members_as_percent_of_their_mean_size": 7.6}, "B2GP-PLYP-D3(BJ) against ωB97M-V": {"on_each_member's_sign": {"agree": 3, "disagree": 0}, "on_each_pair's_order": {"agree": 3, "disagree": 0}, "mean_difference": -0.0633, "mean_absolute_difference_as_percent_of_the_mean_size": 1.3, "mean_absolute_difference_in_changes_between_members_as_percent_of_their_mean_size": 13.4}, "CCSD(T) against ωB97M-V": {"on_each_member's_sign": {"agree": 2, "disagree": 0}, "on_each_pair's_order": {"agree": 1, "disagree": 0}, "mean_difference": 0.005, "mean_absolute_difference_as_percent_of_the_mean_size": 0.7, "mean_absolute_difference_in_changes_between_members_as_percent_of_their_mean_size": 12.0}}}, {"quantity": "the adiabatic electron affinity, in eV", "methods_and_checks": ["Single points in PySCF, in a triple-zeta basis with diffuse functions (quadruple zeta for CCSD(T)), on ωB97X-D3(BJ) structures, with a shared spin–orbit shift and, unless the value is vertical, zero-point energy. A member may never have been made. Each ion has the lowest form that any start reached. Other isomers weren't searched for, and may lie lower. The check that follows covers only the members that are marked as within it. On 36 measured adiabatic electron affinities of transition metals' compounds (mostly oxides and carbonyls, with only two halides), ωB97M-V is off by a mean of 0.20 eV (9.8%), which passes the limit of 12% that was set beforehand, as do its trends."], "members": [{"member": "Mo(NH2)", "note": "Mo(NH2) keeps 1 imaginary mode, of up to 197i cm⁻¹, which pushing the atoms that way didn't remove.", "ωB97M-V": 0.61, "PBE0-D3(BJ)": 0.4, "r²SCAN-D4": 0.4, "B2GP-PLYP-D3(BJ)": 0.51, "CCSD(T)": 0.69}, {"member": "MoCp(NH2)", "note": "In the reference determinant of CCSD(T), MoCp(NH2)⁻ is a mixture of spins (⟨S²⟩ is 0.99, against 0.75 for a pure doublet), which makes CCSD(T) and B2GP-PLYP-D3(BJ) less sure. In B2GP-PLYP-D3(BJ), MoCp(NH2)⁻ slid away from the electronic state that it started in.", "ωB97M-V": 0.37, "PBE0-D3(BJ)": 0.26, "r²SCAN-D4": 0.34, "B2GP-PLYP-D3(BJ)": 0.12, "CCSD(T)": 0.54}, {"member": "MoCp2(NH2)", "ωB97M-V": 0.54, "PBE0-D3(BJ)": 0.54, "r²SCAN-D4": 0.55, "B2GP-PLYP-D3(BJ)": 0.72}], "agreement": {"margin": 0.05, "all methods": {"on_each_member's_sign": {"agree": 3, "disagree": 0}, "on_each_pair's_order": {"agree": 2, "disagree": 1}}, "PBE0-D3(BJ) against ωB97M-V": {"on_each_member's_sign": {"agree": 3, "disagree": 0}, "on_each_pair's_order": {"agree": 2, "disagree": 1}, "mean_difference": -0.107, "mean_absolute_difference_as_percent_of_the_mean_size": 21.1, "mean_absolute_difference_in_changes_between_members_as_percent_of_their_mean_size": 87.5}, "r²SCAN-D4 against ωB97M-V": {"on_each_member's_sign": {"agree": 3, "disagree": 0}, "on_each_pair's_order": {"agree": 2, "disagree": 1}, "mean_difference": -0.0767, "mean_absolute_difference_as_percent_of_the_mean_size": 16.4, "mean_absolute_difference_in_changes_between_members_as_percent_of_their_mean_size": 91.7}, "B2GP-PLYP-D3(BJ) against ωB97M-V": {"on_each_member's_sign": {"agree": 3, "disagree": 0}, "on_each_pair's_order": {"agree": 2, "disagree": 1}, "mean_difference": -0.0567, "mean_absolute_difference_as_percent_of_the_mean_size": 34.9, "mean_absolute_difference_in_changes_between_members_as_percent_of_their_mean_size": 179.2}, "CCSD(T) against ωB97M-V": {"on_each_member's_sign": {"agree": 2, "disagree": 0}, "on_each_pair's_order": {"agree": 1, "disagree": 0}, "mean_difference": 0.125, "mean_absolute_difference_as_percent_of_the_mean_size": 25.5, "mean_absolute_difference_in_changes_between_members_as_percent_of_their_mean_size": 37.5}}}, {"quantity": "the peak of the total cross section for ionisation by electrons, in Å²", "methods_and_checks": ["The binary-encounter-Bethe (BEB) model, on PySCF's Hartree–Fock orbitals with its threshold moved to DFT's ionisation energy, or on G₀W₀'s levels from ωB97X-D3(BJ). Both have core potentials beyond Ne. On 1 measured peak cross section of a transition metal's compound, BEB on Hartree–Fock's levels is off by 0.30 Å² (2.0%), but that is too few to judge."], "members": [{"member": "Mo(NH2)", "note": "Mo(NH2) keeps 1 imaginary mode, of up to 197i cm⁻¹, which pushing the atoms that way didn't remove.", "BEB on Hartree–Fock's levels": 8.99, "BEB on G₀W₀'s levels": 10.4}, {"member": "MoCp(NH2)", "BEB on Hartree–Fock's levels": 19.4, "BEB on G₀W₀'s levels": 22.9}, {"member": "MoCp2(NH2)", "BEB on Hartree–Fock's levels": 30.4, "BEB on G₀W₀'s levels": 36.0}], "agreement": {"BEB on G₀W₀'s levels against BEB on Hartree–Fock's levels": {"on_each_member's_sign": {"agree": 3, "disagree": 0}, "on_each_pair's_order": {"agree": 3, "disagree": 0}, "mean_difference": 3.5, "mean_absolute_difference_as_percent_of_the_mean_size": 17.9, "mean_absolute_difference_in_changes_between_members_as_percent_of_their_mean_size": 19.6}}}, {"quantity": "the mean static electronic polarisability, in Å³", "methods_and_checks": ["ωB97M-V without its VV10 term, in PySCF, with all electrons in x2c-TZVPPall and diffuse functions. The polarisability is the electronic part alone, from the dipole in small static fields. The check that follows covers only the members that are marked as within it. On 16 measured polarisabilities (of hydrides, halides, three metallocenes and OsO4), ωB97M-V is off by a mean of 0.31 Å³ (3.6%), which passes the limit of 6% that was set beforehand, as do its trends."], "members": [{"member": "Mo(NH2)", "note": "Mo(NH2) keeps 1 imaginary mode, of up to 197i cm⁻¹, which pushing the atoms that way didn't remove.", "ωB97M-V": 11.2}, {"member": "MoCp(NH2)", "ωB97M-V": 15.4}, {"member": "MoCp2(NH2)", "ωB97M-V": 22.2}]}]}